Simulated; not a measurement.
{"formula": "UNp2Pu3N6", "space_group": "C2/m", "property": "relaxed structure and formation energy", "method": {"name": "r²SCAN", "program": "dft", "known_error": "On compounds of Pa to Cm in our tests, with or without rVV10, it missed over 50 measured formation enthalpies by 0.07 to 0.08 eV per atom and 147 volumes by 2.2% on average."}, "notes": ["A learned potential took the relaxation's first steps, and DFT finished it. No distortion of lower symmetry was looked for, except any that an order of spins or orbitals brings, so the crystal may be unstable against one.", "The values with spin–orbit coupling rest on a further run, with no atom moved and the spins started along c. All the others leave it out. With Pa to Cm we haven't tested the coupling's effect on the formation energy against measurement, and it can differ much between functionals and between programs.", "The hull is built from a list of measured and predicted phases of these elements, in the same method. Most of those were relaxed by a learned potential and then loosely by DFT, which in a few left the potential's cell as it was.", "In our tests the cohesive energies of Th to Cm missed by up to 1 eV per atom.", "The density takes Pu's mass number as 244.", "The states at the Fermi level are averaged over about 0.1 eV.", "A label such as Pu1 counts that element's sites, in the structure's order.", "Our list of phases has no other structure of this formula, so none was compared.", "A partly filled 5f shell has several states in r²SCAN, and a calculation can end in one that is up to 0.1 eV per atom above the lowest, with another gap and another ranking of the magnetic orders. In our tests, r²SCAN's volumes for metals with moments on uranium, plutonium or americium ran from 6% too small to 15% too large. In our tests against measurement, r²SCAN bound U₂N₃ too strongly, by 0.12 to 0.15 eV per atom, though it had UN's formation energy right.", "r²SCAN can give a metal moments that are too large, or that the real one lacks, and can choose the wrong order."], "caution": "Some of these results are doubtful; see the notes after them.", "structure": {"cell": {"a": 6.041, "b": 10.46, "c": 6.095, "beta": 109.31}, "sites": [["U", "2a", 0, 0, 0], ["Np", "4g", 0, 0.3336, 0], ["Pu", "2d", 0, 0.5, 0.5], ["Pu", "4h", 0, 0.1685, 0.5], ["N", "4i", 0.2443, 0, 0.7652], ["N", "8j", 0.2378, 0.1611, 0.2306]], "relaxed_in": "r²SCAN", "before_relaxation": {"source": "a calculated one from the Alexandria database", "space_group": "C2/m", "cell": {"a": 5.993, "b": 10.381, "c": 6.021, "beta": 109.36}, "sites": [["U", "2a", 0, 0, 0], ["Np", "4g", 0, 0.3336, 0], ["Pu", "2d", 0, 0.5, 0.5], ["Pu", "4h", 0, 0.168, 0.5], ["N", "4i", 0.2481, 0, 0.7605], ["N", "8j", 0.2438, 0.1643, 0.239]]}}, "values": {"formation_energy_eV_per_atom": -1.593, "energy_above_hull_meV_per_atom": 0, "cohesive_energy_eV_per_atom": 5.98, "band_gap_eV": 0.0, "states_at_fermi_level_per_eV_per_atom": 0.63, "unenhanced_sommerfeld_coefficient_mJ_per_K2_per_mol_of_atoms": 1.48, "density_g_per_cm3": 13.97, "volume_Å3_per_atom": 15.14, "magnetic_order": "antiferromagnetic", "kind_of_order_is_decided_in_this_method": true, "net_moment_μB_per_formula_unit": 0.0, "formation_energy_with_spin_orbit_eV_per_atom": -1.613, "band_gap_with_spin_orbit_eV": 0.0, "states_at_fermi_level_with_spin_orbit_per_eV_per_atom": 0.59, "dimensions_of_bonding": 3, "is_polar": false, "nearest_neighbours_Å": {"U–N": 2.35, "Np–N": 2.44, "Pu–N": 2.51}, "neighbours": {"U": "6 N (4 at 2.35 and 2 at 2.37 Å), 6 Np at 3.49 Å and 6 Pu (2 at 3.51 and 4 at 3.52 Å) [UN₆ octahedron]", "Np": "6 N (4 at 2.44 and 2 at 2.45 Å), 3 Np (1 at 3.48 and 2 at 3.49 Å), 3 U at 3.49 Å and 6 Pu (2 at 3.50 and 4 at 3.51 Å) [NpN₆ octahedron, angles 85 to 93°]", "Pu1": "6 N (4 at 2.52 and 2 at 2.58 Å), 6 Pu (2 at 3.47 and 4 at 3.50 Å), 4 Np at 3.51 Å and 2 U at 3.51 Å [PuN₆ octahedron, angles 84 to 96°]", "Pu2": "6 N (2 at 2.51, 2 at 2.52 and 2 at 2.58 Å), 6 Pu (3 at 3.47, 2 at 3.50 and 1 at 3.52 Å), 4 Np (2 at 3.50 and 2 at 3.51 Å) and 2 U at 3.52 Å [PuN₆ octahedron, angles 84 to 94°]", "N1": "1 U at 2.37 Å, 2 Np at 2.45 Å and 3 Pu (2 at 2.51 and 1 at 2.58 Å)", "N2": "1 U at 2.35 Å, 2 Np at 2.44 Å and 3 Pu (2 at 2.52 and 1 at 2.58 Å)"}, "lowest_mixture_of_other_formulas": [{"formula": "NpPuN2", "space_group": "R-3m", "share_of_atoms": 0.667, "formation_energy_eV_per_atom": -1.587, "structure_is_by_analogy": true}, {"formula": "UPuN2", "space_group": "R-3m", "share_of_atoms": 0.333, "formation_energy_eV_per_atom": -1.571, "structure_is_from": "the Materials Project"}], "energy_above_that_mixture_meV_per_atom": -11}, "notes_on_the_results": {"notes": ["Through its 6 N, U shares edges with 6 Np and 6 Pu, and corners with 6 Pu. Through its 6 N, Np shares edges with 3 U, 3 Np and 6 Pu, and corners with 6 Pu. Through its 6 N, each Pu shares edges with 2 U, 4 Np and 6 Pu, and corners with 2 U and 4 Np.", "The formation energy is relative to α-U, α-Np, distorted δ-Pu (not its usual form, antiferromagnetic in r²SCAN, unlike the real metal) and N₂ molecules.", "The moments on uranium, neptunium and plutonium are the spins alone, without the orbital moment, which opposes the spin and is usually as large or larger. The real moments on uranium, neptunium and plutonium, and their order, may be quite different, and in many such metals they vanish. With five 5f electrons plutonium's real moment is about 1 μB at most, and with six it is zero, so a larger spin here doesn't mean a larger real moment.", "Uranium, neptunium and plutonium have no stable isotopes, so this crystal is radioactive.", "In its magnetic order, a distortion shifts atoms by up to 0.02 Å, which is averaged out in the structure that is given.", "DFT can miss strong correlation in the 5f bands of uranium, neptunium and plutonium, so the real states at the Fermi level may be quite different."]}, "run_times": {"relaxation_and_ground_state": ["The learned potential PET-OMat, first guess at the structure, which DFT may not use (12 atoms): 7 s on 4 vCPUs (Intel Xeon).", "r²SCAN single point (12 atoms, 63 k-points, spin-polarised): 2.3 min on 4 vCPUs (Intel Xeon).", "r²SCAN single point, 25 runs (spin-polarised): from 48 s (12 atoms, 256 k-points, light settings) to 17 min (24 atoms, 147 k-points, light settings) on 16 vCPUs, summing to 2.2 h.", "r²SCAN single point, 7 runs (24 atoms, spin-polarised, light settings): from 6.2 min (128 k-points) to 26 min (144 k-points) on 32 vCPUs (Intel Xeon), summing to 81 min.", "r²SCAN relaxation, 3 runs (spin-polarised): from 2.8 min (12 atoms, 240 k-points, 9 steps) to 53 min (48 atoms, 54 k-points, 7 steps) on 16 vCPUs, summing to 61 min.", "r²SCAN relaxation (24 atoms, 108 k-points, spin-polarised, 8 steps): 49 min on 32 vCPUs (Intel Xeon).", "r²SCAN relaxation, with its SCF unconverged (24 atoms, 108 k-points, spin-polarised): 9.2 min on 16 vCPUs (Intel Xeon).", "r²SCAN single point with band energies (24 atoms, 256 k-points, bands at 220 k-points, spin-polarised): 12 min on 16 vCPUs (Intel Xeon).", "r²SCAN single point with density of states (24 atoms, 54 k-points, 432-point k-mesh for the density of states, spin-polarised): 2.6 min on 16 vCPUs (AMD EPYC).", "r²SCAN+SOC single point with density of states (24 atoms, 54 k-points, 432-point k-mesh for the density of states): 27 min on 16 vCPUs (AMD EPYC).", "Together these used 134 vCPU-hours."]}}